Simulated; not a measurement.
{"step": "cyclo[CCHCHCHCHCH]* → cyclo[CCCHCHCHCH]* + H*", "face": "RuAl(100)", "about": "Part of a network of reactions for the thermal atomic layer deposition of RuAl on itself. The slab was cut from the crystal at rev-vdW-DF2's lattice (a = 2.993 Å), and is 8.8 Å thick, with its lowest 57% of atoms held and Al outermost. In rev-vdW-DF2 it had the lowest surface energy of 8 endings of 5 low-index faces that aren't polar, each in its smallest cell, at chemical potentials midway between those of the film's equilibria with its two neighbouring solids. In rev-vdW-DF2's tests of this slab with Cl, CO and an adatom, a finer k-mesh than the energies' moved an energy of adsorption by up to 0.02 eV (0.9%), a wider cell (where the site was the same) by 0.02 eV (0.9%), and more held layers by 0.02 eV (1.2%), where the percentages are of those energies' mean size.", "method": "Plane-wave PAW DFT in our DFT code. rev-vdW-DF2 made the structures and vibrations, from starts that learned potentials proposed, and r²SCAN+rVV10, optB88-vdW and RPBE are single points on those structures. optB88-vdW is close kin to rev-vdW-DF2, so their agreement shows little, and RPBE has no dispersion, so it binds large fragments too weakly. A star marks what is adsorbed. Each fragment is alone in its cell on a clean face, where a film that grows is crowded and rough. Energies are electronic, with no zero-point energy unless they say so. The slab is Al48Ru36, with its lowest 48 atoms held, in a cell of 1.07 nm² by 27.5 Å, with a dipole correction. Its k-mesh is 2×2 shifted for structures and 3×3 for energies, which are extrapolated from a Gaussian smearing of 0.2 eV. Each energy had a search for lower electronic states. rev-vdW-DF2's also tested for a magnet, and the other methods have spin only where it found one. Wavenumbers are with the slab held still, so by the reduced mass the stretch of a bond to one of its atoms is too low, by up to about half where that atom is much the lighter. Reactants and products are each at their lowest found, and apart, from runs that aren't among those timed here. Atoms count as bonded within 1.22 times the sum of their covalent radii plus 0.1 Å, and hollows of different stacking aren't told apart.", "search": "The learned potential PET-MAD began 18 scans and 40 guesses with the bonds half made, and refined the lowest, which it also tried at 24 other places. Another learned potential climbed from 32 copies of the lowest tops. DFT tried 2 of the lowest paths, and a lower one may exist. Moves between sites and conformers are taken to be faster than the step. One calculator jumped between all these structures, which is the likely cause of any warning on its trajectory's energy.", "known_errors": ["Against 15 barriers of small molecules on Ru, Rh, Ir and NiAl, derived from measurements (three are those of functionals that match molecular beams, one of them RPBE), the mean absolute error was 0.41 eV (46% of the mean size) in rev-vdW-DF2, 0.50 (55%) in r²SCAN+rVV10, 0.35 (39%) in optB88-vdW and 0.16 (18%) in RPBE. On average rev-vdW-DF2 put the 7 from the gas 0.56 eV (77%) too low, the 5 splittings on the surface 0.29 eV (31%) too low and the 3 recombinations 0.28 eV (22%) too high. In rev-vdW-DF2, 29 differences between them of over 0.2 eV (0.87 on average) were 58% off, and 86% had the right sign. So rev-vdW-DF2 missed our pass mark (0.2 eV and 25%, with differences under 50% off and 85% right in sign). RPBE met it. Trends between faces are barely tested. No measured case had a halogen, a precursor or a large ligand, or was on Mo or a silicide.", "A random 162 steps were searched again on PET-MAD alone, about three times as hard and from another seed. In rev-vdW-DF2 its top was over 0.1 eV lower (about 14% of a typical barrier) in 24, and that much higher in 11. Only 10 of the lower ones were converged saddles that lead to the products, and those were at most 0.5 eV lower.", "As a test of the program alone, VASP made r²SCAN+rVV10 single points on the same structures for 1099 steps of smaller fragments without spin. Its barriers differed from our DFT code's by a mean 0.004 eV (0.6% of their mean size), and by at most 0.03."], "outcome": "The top is a saddle that was converged on DFT's forces, with a negative curvature along its mode. DFT relaxations from its two sides gave the structures before and after it. Those could stop at 0.05 eV/Å, so either may be a shelf and no true minimum.", "top_above_the_reactants_eV": {"rev-vdW-DF2": 1.25, "r²SCAN+rVV10": 1.3, "optB88-vdW": 1.32, "RPBE": 1.43, "range": "0.18 eV, 14% of their mean size (0.07 eV without RPBE)"}, "reaction_energy_eV": {"rev-vdW-DF2": 0.32, "r²SCAN+rVV10": 0.57, "optB88-vdW": 0.23, "RPBE": 0.36, "range": "0.34 eV, 92% of their mean size (0.34 eV without RPBE)", "signs": "agree"}, "rates": {"about": "By transition-state theory, at kT/h over the highest in free energy of the top and the two sides, with no tunnelling, diffusion or count of equivalent paths. Where two fragments meet, a constant is per site, and is to be multiplied by both coverages. The adsorbate's atoms vibrate harmonically on a rigid slab, with imaginary modes and those under 50 cm⁻¹ raised to that, which understates the entropy of what is loosely bound.", "°C": [200, 300, 400], "forward": {"rev-vdW-DF2_zero_point_change_to_the_top_eV": -0.18, "rev-vdW-DF2_prefactor_over_the_top_at_300_°C_per_s": "1.8e+12", "log10_rate_constant_per_s": {"rev-vdW-DF2": [0.8, 2.8, 4.3], "r²SCAN+rVV10": [0.2, 2.4, 3.9], "optB88-vdW": [0.0, 2.2, 3.7], "RPBE": [-1.1, 1.3, 3.0], "range": [1.9, 1.5, 1.3], "range_without_RPBE": [0.8, 0.6, 0.6]}}, "backward": {"rev-vdW-DF2_zero_point_change_to_the_top_eV": -0.03, "rev-vdW-DF2_prefactor_over_the_top_at_300_°C_per_s": "6.5e+12", "log10_rate_constant_per_s": {"rev-vdW-DF2": [3.2, 4.9, 6.1], "r²SCAN+rVV10": [5.4, 6.7, 7.6], "optB88-vdW": [1.5, 3.5, 4.9], "RPBE": [1.7, 3.7, 5.1], "range": [3.9, 3.2, 2.7], "range_without_RPBE": [3.9, 3.2, 2.7]}}}, "in_rev-vdW-DF2": {"apart": {"cyclo[CCHCHCHCHCH]*": "C to 1 Al", "cyclo[CCCHCHCHCH]*": "C to 1 Al (×2)", "H*": "H to 1 Al"}, "along_the_path": {"before": {"eV_against_the_top_on_the_structures_mesh": -1.23, "parting_C10–H11_Å": 1.1, "bonded": "C to 1 Al"}, "top": {"eV_against_the_top_on_the_structures_mesh": 0.0, "parting_C10–H11_Å": 1.46, "bonded": "C to 1 Al (×2); H to 1 Al"}, "after": {"eV_against_the_top_on_the_structures_mesh": -0.92, "parting_C10–H11_Å": 2.51, "bonded": "C to 1 Al (×2); H to 1 Ru"}}, "at_the_top": {"bonds_to_the_slab_Å": {"C1–Al(s)": [2.02], "C10–Al(s)": [2.12], "H11–Al(s)": [1.83]}, "own_bonds_Å": {"C1–C2": 1.4, "C2–C4": 1.4, "C4–C6": 1.4, "C6–C8": 1.4, "C1–C10": 1.43, "C8–C10": 1.41}, "bader_charge_e": -1.41, "bader_charges_e": {"C1": -0.62, "C2": -0.03, "C4": -0.03, "C6": -0.03, "C8": -0.04, "C10": -0.56}, "work_function_eV": {"clean": 3.36, "with_it": 3.62}, "largest_move_of_a_slab_atom_Å": 0.24, "wavenumbers_cm-1": "1234i 50 89 113 199 227 233 391 463 627 643 709 725 853 918 950 962 985 1002 1024 1098 1148 1177 1234 1286 1384 1404 1521 1535 3021 3027 3065 3083", "structure_Å": "C1 0.00 0.00 2.11; C2 0.15 0.57 3.37; H3 0.44 1.62 3.47; C4 -0.03 -0.19 4.54; H5 0.11 0.27 5.52; C6 -0.36 -1.55 4.45; H7 -0.49 -2.14 5.36; C8 -0.55 -2.14 3.20; H9 -0.84 -3.19 3.14; C10 -0.42 -1.36 2.03; H11 0.38 -1.74 0.87; Al(s) 0.37 0.65 0.23; Al(s) -1.31 -1.86 0.17"}}, "run_times": ["a search for a fragment's poses with the learned potential PET-MAD (95 atoms): 926 s on 16 vCPUs (AMD EPYC).", "a search for a step's saddles with the learned potential PET-MAD (95 atoms): 834 s on 16 vCPUs (AMD EPYC).", "rev-vdW-DF2 search for a saddle and its ends in our DFT code, with the learned potential PET-MAD choosing the steps (95 atoms): 839 s on 16 vCPUs (AMD EPYC).", "rev-vdW-DF2 relaxation of a slab in our DFT code (84 atoms): 28 s on 16 vCPUs (AMD EPYC).", "rev-vdW-DF2 single point on a slab in our DFT code, with a search for lower electronic states, 3 runs (84 to 95 atoms): 16 to 330 s each on 16 vCPUs (AMD EPYC).", "r²SCAN+rVV10 single point on a slab in our DFT code, with a search for lower electronic states, 2 runs (84 to 95 atoms): 105 to 196 s each on 16 vCPUs (AMD EPYC).", "optB88-vdW single point on a slab in our DFT code, with a search for lower electronic states, 2 runs (84 to 95 atoms): 30 to 67 s each on 16 vCPUs (AMD EPYC).", "RPBE single point on a slab in our DFT code, with a search for lower electronic states, 2 runs (84 to 95 atoms): 25 to 42 s each on 16 vCPUs (AMD EPYC).", "searches for saddles and their ends with a learned potential, and not DFT (95 atoms): 17 s on one shared H100.", "rev-vdW-DF2 force constants of an adsorbate by finite differences in our DFT code, 2 runs (95 atoms): 654 to 797 s each on 16 vCPUs (AMD EPYC)."]}